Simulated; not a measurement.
{"formula": "CsCeSnS4", "space_group": "P2_1/m", "property": "relaxed structure and formation energy", "method": {"name": "r²SCAN+rVV10", "program": "dft", "known_error": "On compounds with a large volume per atom in our tests, it missed measured formation enthalpies by 0.06 eV per atom and volumes by 1.7% on average. Its competing phases and elements may have used any of our builds. Put on one zero, their energies agreed within 0.13 meV per atom in nine of ten, but about one magnetic run in fifty ended in another state."}, "notes": ["A learned potential took the relaxation's first steps, and DFT finished it. No distortion of lower symmetry was looked for, except any that an order of spins or orbitals brings, so the crystal may be unstable against one.", "The values with spin–orbit coupling rest on a further run, with no atom moved and the spins started along c. All the others leave it out.", "The hull is built from a list of measured and predicted phases of these elements, in the same method. Most of those were relaxed by a learned potential and then loosely by DFT, which in a few left the potential's cell as it was.", "A label such as S1 counts that element's sites, in the structure's order.", "The formation energy is relative to bcc Cs, fcc Ce, grey Sn and orthorhombic S₈.", "Our list of phases has no other structure of this formula, so none was compared.", "r²SCAN leaves the 4f electron of trivalent Ce at the Fermi level, which can make an insulator a metal. A partly filled 4f shell has several states in r²SCAN, and a calculation can end in one that is up to 0.1 eV per atom above the lowest.", "Its gap is called direct or indirect in the zone of the magnetic cell, which is twice as large as the crystal's primitive cell and folds its bands.", "r²SCAN+rVV10 can choose the wrong magnetic order, or give one to a crystal that really has none.", "The moment on Ce is the spin alone, without the orbital moment, which opposes the spin and is usually larger."], "caution": "Some of these results are doubtful; see the notes after them.", "structure": {"cell": {"a": 6.83, "b": 6.879, "c": 9.438, "beta": 108.36}, "sites": [["Cs", "2e", 0.246, 0.25, 0.4418], ["Ce", "2e", 0.2712, 0.25, 0.9457], ["Sn", "2e", 0.7236, 0.25, 0.8302], ["S", "2e", 0.9267, 0.25, 0.669], ["S", "2e", 0.9471, 0.25, 0.0812], ["S", "4f", 0.4838, 0.5134, 0.7983]], "relaxed_in": "r²SCAN+rVV10", "before_relaxation": {"source": "a calculated one from the Alexandria database", "space_group": "P2_1/m", "cell": {"a": 6.947, "b": 7.016, "c": 9.632, "beta": 107.74}, "sites": [["Cs", "2e", 0.2364, 0.25, 0.4405], ["Ce", "2e", 0.2776, 0.25, 0.9495], ["Sn", "2e", 0.7338, 0.25, 0.8378], ["S", "2e", 0.9399, 0.25, 0.6802], ["S", "2e", 0.9594, 0.25, 0.0816], ["S", "4f", 0.4931, 0.5095, 0.8057]]}}, "values": {"formation_energy_eV_per_atom": -1.462, "energy_above_hull_meV_per_atom": null, "cohesive_energy_eV_per_atom": 4.45, "band_gap_eV": 0.99, "gap_is_direct": true, "least_direct_gap_eV": 0.99, "density_g_per_cm3": 4.1, "volume_Å3_per_atom": 30.06, "magnetic_order": "antiferromagnetic", "kind_of_order_is_decided_in_this_method": false, "net_moment_μB_per_formula_unit": 0.0, "formation_energy_with_spin_orbit_eV_per_atom": -1.46, "band_gap_with_spin_orbit_eV": 0.95, "dimensions_of_bonding": 3, "is_polar": false, "nearest_neighbours_Å": {"Sn–S": 2.36, "Ce–S": 2.88, "Cs–S": 3.37}, "neighbours": {"Cs": "8 S at 3.37 to 3.72 Å", "Ce": "8 S (6 at 2.88 to 2.96 and 2 at 3.73 Å) and 2 Sn at 3.55 and 3.59 Å [1 more S at 4.38 Å]", "Sn": "4 S (1 at 2.36, 1 at 2.38 and 2 at 2.40 Å) [SnS₄ tetrahedron, angles 98 to 116°]", "S1": "1 Sn at 2.36 Å, 1 Ce at 2.91 Å and 3 Cs (1 at 3.51 and 2 at 3.68 Å)", "S2": "1 Sn at 2.38 Å, 3 Ce (1 at 2.88 and 2 at 3.73 Å) and 1 Cs at 3.37 Å", "S3": "1 Sn at 2.40 Å, 2 Ce at 2.93 and 2.96 Å and 2 Cs at 3.72 Å"}, "lowest_mixture_of_other_formulas": null, "energy_above_that_mixture_meV_per_atom": null}, "notes_on_the_results": {"notes": ["Through its 8 S, Ce shares edges with 4 Ce and 4 Sn, and corners with 2 Ce. Through its 4 S, Sn shares edges with 4 Ce. That count leaves out Cs.", "The magnetic order is undecided, since the lowest states are too close to rank with confidence.", "Beside the open 4f shell of trivalent Ce, the gap in r²SCAN+rVV10 usually opens at the 4f levels, and one of this size was typically a third of HSE06's in our tests."]}, "run_times": {"relaxation_and_ground_state": ["The learned potential PET-MAD, first guess at the structure, which DFT may not use (14 atoms): 14 s on 4 vCPUs (AMD EPYC).", "r²SCAN+rVV10 single point (14 atoms, 24 k-points, spin-polarised): 3.0 min on 4 vCPUs (Intel Xeon).", "r²SCAN+rVV10 single point, 16 runs (spin-polarised): from 19 s (14 atoms, 36 k-points, light settings) to 2.8 min (14 atoms, 96 k-points) on 16 vCPUs (Intel Xeon), summing to 21 min.", "r²SCAN+rVV10 relaxation, 5 runs (spin-polarised): from 2.1 min (28 atoms, 12 k-points, 2 steps) to 4.3 min (14 atoms, 96 k-points, 5 steps) on 16 vCPUs, summing to 15 min.", "r²SCAN+rVV10 single point (14 atoms, 30 k-points, light settings): 14 s on 4 vCPUs (Intel Xeon).", "r²SCAN+rVV10 single point, 3 runs (28 atoms, spin-polarised): from 22 s (18 k-points, light settings) to 71 s (48 k-points) on 16 vCPUs (Intel Xeon), summing to 2.0 min.", "r²SCAN+rVV10 relaxation (28 atoms, 36 k-points, spin-polarised, 2 steps): 82 s on 16 vCPUs (Intel Xeon).", "r²SCAN+rVV10 single point with band energies, 3 runs (28 atoms, spin-polarised): from 66 s (20 k-points, bands at 14 k-points) to 3.4 min (48 k-points, bands at 107 k-points) on 16 vCPUs (Intel Xeon), summing to 6.6 min.", "r²SCAN+rVV10+SOC single point with band energies (28 atoms, 20 k-points, bands at 14 k-points): 2.5 min on 16 vCPUs (Intel Xeon).", "Together these used 13 vCPU-hours."]}}